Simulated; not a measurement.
{"formula": "Zr2MnOs3", "space_group": "R-3m", "property": "electric field gradients and quadrupole couplings", "method": {"name": "r²SCAN", "program": "dft", "known_error": "These runs use the DFT code's usual PAW data, as the ground state did."}, "notes": ["The gradients are for atoms at rest. Vzz is the tensor's principal value of largest size. A coupling is the size of eQVzz/h, for the isotope's tabulated quadrupole moment Q (Stone, IAEA, INDC(NDS)-0833, 2021).", "Spin–orbit coupling is left out, which can move the gradients at and beside Os. In our tests it moved some heavy elements' by next to nothing, and Bi's in Bi₂Se₃ by over half.", "We haven't compared a gradient at Os with measurement, so the known error doesn't cover it.", "The gradients are those of the magnetic state, whose order, uneven filling of the orbitals or slight distortion can give a site a gradient or an asymmetry that the structure's symmetry forbids. Where it makes a site's atoms differ, the largest is given. An NQR line leaves out the hyperfine field of that order, which would split it.", "The remaining notes are on the crystal's structure and ground state.", "r²SCAN can give a metal moments that are too large, or that the real one lacks, and can choose the wrong order."], "caution": "Some of these results are doubtful; see the notes after them.", "values": {"sites": {"Zr": {"Vzz_1e21_V_per_m2": 0.48, "asymmetry": 0.0, "isotope": "91Zr", "quadrupole_coupling_size_MHz": 2.03, "highest_NQR_line_MHz": 0.608}, "Mn": {"Vzz_1e21_V_per_m2": -5.07, "asymmetry": 0.0, "isotope": "55Mn", "quadrupole_coupling_size_MHz": 40.5, "highest_NQR_line_MHz": 12.1}, "Os": {"Vzz_1e21_V_per_m2": -22.8, "asymmetry": 0.53, "Vzz_axis": "at 46° to its shortest bond (to Mn)", "isotope": "189Os", "quadrupole_coupling_size_MHz": 474, "highest_NQR_line_MHz": 248}}}, "structure": {"cell": {"a": 5.262, "c": 12.374}, "sites": [["Zr", "6c", 0, 0, 0.3754], ["Mn", "3a", 0, 0, 0], ["Os", "9d", 0.5, 0, 0.5]], "relaxed_in": "r²SCAN", "starting_structure": "a calculated one, made by putting other elements into a structure from the Materials Project or the Crystallography Open Database and relaxing it with the learned potential PET-OMat"}, "ground_state": {"method": "r²SCAN", "program": "dft", "energy_above_hull_meV_per_atom": 24, "magnetic_order": "ferromagnetic"}, "notes_on_the_results": {"notes": ["By Löwdin's projections in the DFT code, Os's d orbitals hold 7.01 electrons, and dxy + dx²−y² − (dxz + dyz)/2 − dz² is +0.15, with z along the axis of Vzz. These counts move charge from anions to cations, so they compare only between sites with like neighbours, and to about 0.03 electron. A positive imbalance makes Vzz more positive, but uneven p orbitals, which aren't counted, often outweigh it.", "At Zr and Mn, a coarser mesh of k-points may change the gradient by up to a quarter, or by 0.04 × 10²¹ V/m² where it is small."]}, "run_times": {"this_property": ["r²SCAN single point with electric field gradients (6 atoms, 16×16×16 k-mesh, spin-polarised): 40 s on 16 vCPUs (Intel Xeon).", "r²SCAN single point with electric field gradients on a coarser k-mesh as a check (6 atoms, 13×13×13 k-mesh, spin-polarised): 3.6 min on 4 vCPUs (Intel Xeon).", "r²SCAN single point (6 atoms, 1,024 k-points, spin-polarised): 23 s on 4 vCPUs (AMD EPYC).", "Together these used 27 vCPU-minutes."]}}